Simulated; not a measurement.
{"formula": "BiOF", "space_group": "P4/nmm", "property": "spin–orbit splittings at the band edges", "method": {"name": "r²SCAN with spin–orbit coupling", "program": "dft", "known_error": "In our tests on 11 semiconductors with no atom heavier than tellurium, r²SCAN's split-off energies were typically 5% under the measured ones (in Carrier and Wei, arXiv:cond-mat/0403409), while its gaps are usually too narrow, and its spin splittings have had only one test against measurement (Sakano et al., arXiv:1205.3005)."}, "notes": ["The bands, and so the gap, were made self-consistent with spin–orbit coupling, with no atom moved.", "The crystal has an inversion, which with time reversal keeps every level twofold, so no band's spins are split.", "The remaining notes are on the crystal's structure and ground state.", "With spin–orbit coupling a gap in r²SCAN is usually too narrow, so it needn't be nearer the real one than the gap without."], "values": {"r²SCAN_gap_without_the_coupling_eV": 3.77, "r²SCAN_gap_with_the_coupling_eV": 3.3, "valence_top_at": "Z", "conduction_bottom_at": "Z", "valence_spin_splitting_meV": 0, "valence_spin_splitting_coefficient_α_eV_Å": 0, "conduction_spin_splitting_meV": 0, "conduction_spin_splitting_coefficient_α_eV_Å": 0}, "measured": ["Measured: band gap 3.4 eV.", "Measured: band gap 3.64 eV (optical gap).", "Measured: optical gap 3.67 eV (from a Tauc plot for an indirect gap, at an unstated temperature, by diffuse reflectance, on a powder)."], "structure": {"origin_choice": 2, "cell": {"a": 3.741, "c": 6.217}, "sites": [["Bi", "2c", 0.25, 0.25, 0.2077], ["O", "2a", 0.75, 0.25, 0], ["F", "2c", 0.25, 0.25, 0.6531]], "relaxed_in": "r²SCAN", "starting_structure": "a measured one from the Crystallography Open Database"}, "ground_state": {"method": "r²SCAN", "program": "dft", "energy_above_hull_meV_per_atom": 0, "magnetic_order": "none"}, "notes_on_the_results": {"notes": ["Without the coupling, neither edge is a threefold level that lies clear of the other bands, so no split-off energy is given.", "The remaining notes are on the crystal's structure and ground state.", "Without spin–orbit coupling, a wide gap in r²SCAN of an oxide of Bi is typically within about 10% of the measured edge of absorption."]}, "run_times": {"this_property": ["r²SCAN+SOC single point with band energies (6 atoms, 100 k-points, with a search for the band edges): 31 s on 16 vCPUs (AMD EPYC)."]}}